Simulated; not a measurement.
{"title": "NF₃ breaking its N–F bond, on bare GaSb(110)", "sort": "an etchant's dissociation", "process": "chemical etching, by neutral molecules or atoms in a vacuum, with no ions, light or solvent", "equation": "the surface + NF₃(g) → F (on 1 Ga) + NF₂ (on 1 Sb)", "notation": "A star marks an atom that is bound to the rest of the solid, a dot a dangling bond, and (g) one molecule or atom in the gas.", "surface": "bare GaSb(110).", "molecules": ["NF₃, nitrogen trifluoride"], "series": [{"series": "A molecule breaks one of its bonds on a bare surface (the surface: bare GaSb(110))", "what_changes": "the etchant", "here": "NF₃"}, {"series": "A molecule breaks one of its bonds on a bare surface (the etchant: NF₃)", "what_changes": "the surface and its site", "here": "bare GaSb(110)"}], "method": {"slab": "The slab was cut from the bulk crystal, with 5 atomic layers and a bare, relaxed back. The lowest 2 are held. For this record DFT relaxed all but the 24 held atoms of the slab's 60 (Ga₃₀Sb₃₀), in a periodic cell of 12.95 by 12.21 Å at 90° (1.58 nm²) that is 25 Å high. The cell's sides and the held atoms' places were set beforehand, with our DFT code, another plane-wave PAW code.", "dft": "Plane-wave PAW DFT in VASP 6.6.1, with a cutoff of 500 eV, a 2×2 mesh of k-points shifted from Γ by 0.5 and 0.5 of a step, Gaussian smearing of 0.01 eV and a dipole correction. Each gas is one molecule in a box, at the same cutoff. The PAW datasets are VASP's F_GW_new, Ga_d, N_GW_new and Sb_GW, whose projectors are applied in real space on slabs. Structures were converged on r²SCAN+rVV10's own forces, to 0.045 eV/Å unless a doubt says otherwise, by our optimiser, in which a learned potential only chooses the next point. Each energy is then a single point from a fresh start, with its total moment held at a whole number. Where a closed shell on a slab had orbitals that polarise easily, or a narrow gap, a start with opposed moments was tried too, and a triplet if that won, if the gap was narrow or, in r²SCAN+rVV10, if one atom had filled and empty levels close together. A molecule with a small gap was tried at other total moments. Other methods began from r²SCAN+rVV10's moments, and on a slab kept an open shell's total. The lowest state is given, and that search can miss a lower one. The values in HSE06-D3(BJ), rev-vdW-DF2 and RPBE are such single points on r²SCAN+rVV10's structures, and not those methods' own minima or saddles. RPBE has no dispersion term, so can put a state that dispersion binds, as it does a large adsorbed molecule, far too high. Short launches in RPBE start each run, seed its spins, and print the charges of r²SCAN+rVV10's orbitals, which they then hold still. Their energies and forces, of which VASP can warn, aren't used. HSE06's exact exchange is on VASP's coarser grid (PRECFOCK = Fast), which by an estimate puts about 1% of such cases off by 0.02 to 0.05 eV, or over 10% of a small value.", "search": "Paths were searched with the potential PET-MAD (PET-MAD-S 1.6, learned from r²SCAN without spin), with D3(BJ) added. From 3 choices of reacting atoms it relaxed 112 poses with the bonds half made, tried to climb from 16 of them to saddles, and drove the bonds from 10 other starts, and found 19 paths, repeats included. The choices were of these sorts: with only F drawn to Ga; with F drawn to Ga and N to Sb; with F drawn to Ga and N to Ga. 6 of the lowest paths were then tried in DFT. The record gives one that runs downhill from the gas if there is one, and otherwise the lowest, preferring those without side reactions. Each saddle has a negative curvature in DFT, and was followed down on both sides. A lower path, or another reaction altogether, may exist. Any barrier between the gas and the path's start wasn't searched for in DFT. Beside those counts, a second search from 40 new starts, with another learned potential, offered DFT no further path. The lowest product was sought from poses of the whole gas, and then by 191 relaxations in another learned potential, with the fragments set down at random sites or as in like cases' products. DFT relaxed 4 of the forms that those searches gave. The times that are listed leave out those searches' runs on the potentials.", "zero_point_terms": "They are harmonic, from the vibrations of 8 atoms at and around the reacting bonds, with all the others held. DFT's are from central differences of 0.03 Å, which soften the turning of an X–H, so that a free H₂'s or HF's reads up to about 200i cm⁻¹. "}, "known_errors": ["This sort of step hasn't been checked against measurements. Where 17 saddles from the same search were set against experiments, mostly for small molecules on silicon and metals, r²SCAN+rVV10's energy from the gas was off by 0.38 eV on average (70% of their mean size), and too low in 16. These checks, and any counts of repeated searches, are from calculations in our DFT code, another code. The quickest 26 of 28 steps that were searched afresh in both codes had the same sort of outcome, though in one a search found only a part of the path. Their r²SCAN+rVV10 barriers and other energies differed by a mean 0.018 eV (under 2%), and by at most 0.05 eV but for two reaction energies (0.13 and 0.28 eV), whose searches probably found different products. The other 2 weren't compared.", "In a random 44 steps with a whole barrier, a harder search from another seed moved that by a mean 0.04 eV (3%), and lowered no highest saddle by over 0.05 eV, but in two it found only a barrier 0.3 or 0.5 eV (5 or 48%) higher. Of eight with a partial or stray path, it lowered one by 1.05 eV (75% of those barriers' mean). Of 11 with no barrier, it gave a saddle in one. ", "Energies are electronic ones, extrapolated to no smearing, with no zero-point, thermal or entropy terms and no spin–orbit coupling. They hold for this slab and coverage, and the slab's size wasn't varied for this case.", "The usual search tries only some starts, at nearby pairs of sites, so for a dissociation it can miss a much easier route, such as an attack from another side or by a farther atom."], "reacting_bonds": {"mechanism_searched": "One N–F bond parts. The halves were drawn towards open atoms of the surface, but are free to end anywhere, or to part further.", "site_and_mechanism": "with only F drawn to Ga", "bonds_to_break": ["F62–N61"], "pairs_that_the_search_drew_together": ["Ga49–F62"]}, "outcome": "One saddle was found on the path. The lowest product found with no other bond of the gas parted is another form of F (on 1 Ga) + NF₂ (on 1 Sb).", "values": [{"quantity": "barrier", "definition": "The energy of the saddle less that of the path's start.", "eV": {"r²SCAN+rVV10": 0.07, "HSE06-D3(BJ)": 0.28, "rev-vdW-DF2": 0.04, "RPBE": 0.2}, "agreement": "The slab's 3 methods with dispersion span 0.24 eV.", "zero_point_term_to_add_eV": {"r²SCAN+rVV10": -0.03}}, {"quantity": "saddle's energy from the gas", "definition": "The energy of the saddle less that of the reactants apart. It's negative where the saddle lies below the gas's level.", "eV": {"r²SCAN+rVV10": -0.12, "HSE06-D3(BJ)": 0.13, "rev-vdW-DF2": -0.1, "RPBE": 0.34}, "agreement": "The slab's 3 methods with dispersion disagree on the sign, and span 0.25 eV, or 208% of r²SCAN+rVV10's value. RPBE, without dispersion, has the opposite sign to r²SCAN+rVV10.", "zero_point_term_to_add_eV": {"r²SCAN+rVV10": -0.02}}, {"quantity": "reverse barrier", "definition": "The energy of the saddle less that of the path's end.", "eV": {"r²SCAN+rVV10": 2.01, "HSE06-D3(BJ)": 2.09, "rev-vdW-DF2": 2.01, "RPBE": 1.93}, "agreement": "The slab's 3 methods with dispersion span 0.08 eV, or 4% of r²SCAN+rVV10's value.", "zero_point_term_to_add_eV": {"r²SCAN+rVV10": 0.0}}, {"quantity": "largest rise", "definition": "Each method's own largest rise from one state to a later one, between the reactants and the products, among the states that it calculated. In r²SCAN+rVV10 it's from the path's start to the saddle.", "eV": {"r²SCAN+rVV10": 0.07, "HSE06-D3(BJ)": 0.28, "rev-vdW-DF2": 0.04, "RPBE": 0.34}, "agreement": "The slab's 3 methods with dispersion span 0.24 eV.", "zero_point_term_to_add_eV": {"r²SCAN+rVV10": -0.03}}, {"quantity": "adsorption energy", "definition": "The energy of the path's start less that of the reactants apart. It's negative where the gas binds, before it reacts. Only places near the reacting sites were searched.", "eV": {"r²SCAN+rVV10": -0.19, "HSE06-D3(BJ)": -0.15, "rev-vdW-DF2": -0.15, "RPBE": 0.14}, "agreement": "The slab's 3 methods with dispersion agree on the sign, and span 0.04 eV, or 21% of r²SCAN+rVV10's value. RPBE, without dispersion, has the opposite sign to r²SCAN+rVV10.", "zero_point_term_to_add_eV": {"r²SCAN+rVV10": 0.01}}, {"quantity": "reaction energy", "definition": "The energy of the path's end less that of the reactants apart. It's negative where the step releases energy. The product is the minimum in which this path ends, and may not be the lowest.", "eV": {"r²SCAN+rVV10": -2.13, "HSE06-D3(BJ)": -1.96, "rev-vdW-DF2": -2.11, "RPBE": -1.59}, "agreement": "The slab's 3 methods with dispersion agree on the sign, and span 0.17 eV, or 8% of r²SCAN+rVV10's value. RPBE, without dispersion, has the same sign as r²SCAN+rVV10.", "zero_point_term_to_add_eV": {"r²SCAN+rVV10": -0.02}}, {"quantity": "reaction energy to the lowest product found", "definition": "The energy of the same bond's splitting, to the lowest product of a separate search over sites and conformers, which a learned potential proposed and DFT relaxed. No path to that product was calculated. This case's series take this value. In it N61 is bonded to F64, F63 and Sb55; F62 is bonded to Ga49.", "eV": {"r²SCAN+rVV10": -2.57, "HSE06-D3(BJ)": -2.42, "rev-vdW-DF2": -2.49, "RPBE": -1.94}, "agreement": "The slab's 3 methods with dispersion agree on the sign, and span 0.15 eV, or 6% of r²SCAN+rVV10's value. RPBE, without dispersion, has the same sign as r²SCAN+rVV10."}], "rate_constants": {"about": "log₁₀ of rates in s⁻¹ over one saddle at one site, by harmonic transition-state theory. Each takes its method's energies, and r²SCAN+rVV10's quantum vibrations of the atoms that the zero-point terms cover, with those under 50 cm⁻¹ raised to that. The spread is that of the methods with dispersion. It isn't the whole error, since tunnelling, other paths, anharmonic motion and the other atoms' entropy are left out. None is given where a barrier is too low for the theory, or from a molecule that the method binds by under 3kT. They haven't been checked against measurements, and aren't rates of growth or etching.", "tables": [{"of": "From the gas over the saddle. It's for a free site and an ideal gas at 1 Torr, and holds while adsorbed molecules mostly desorb again. None is given where they would mostly fill the site.", "rates": [{"celsius": 25, "log10_per_second": {"r²SCAN+rVV10": 3.9, "HSE06-D3(BJ)": -0.4, "rev-vdW-DF2": 3.6, "RPBE": -3.8}, "spread_in_decades": 4.3}, {"celsius": 250, "log10_per_second": {"r²SCAN+rVV10": 3.4, "HSE06-D3(BJ)": 0.9, "rev-vdW-DF2": 3.2, "RPBE": -1.0}, "spread_in_decades": 2.5}, {"celsius": 600, "log10_per_second": {"r²SCAN+rVV10": 3.3, "HSE06-D3(BJ)": 1.8, "rev-vdW-DF2": 3.2, "RPBE": 0.7}, "spread_in_decades": 1.5}]}, {"of": "From the path's start over the saddle. The molecule can desorb instead, so this doesn't rank gases by how readily they react.", "rates": [{"celsius": 25, "log10_per_second": {"r²SCAN+rVV10": 11.4, "HSE06-D3(BJ)": 7.8, "rev-vdW-DF2": null, "RPBE": null}}, {"celsius": 250, "log10_per_second": {"r²SCAN+rVV10": 11.7, "HSE06-D3(BJ)": 9.7, "rev-vdW-DF2": null, "RPBE": null}}]}, {"of": "Backwards from the path's end over the saddle. ", "rates": [{"celsius": 25, "log10_per_second": {"r²SCAN+rVV10": -21.1, "HSE06-D3(BJ)": -22.5, "rev-vdW-DF2": -21.2, "RPBE": -19.9}, "spread_in_decades": 1.4}, {"celsius": 250, "log10_per_second": {"r²SCAN+rVV10": -6.4, "HSE06-D3(BJ)": -7.3, "rev-vdW-DF2": -6.5, "RPBE": -5.7}, "spread_in_decades": 0.9}, {"celsius": 600, "log10_per_second": {"r²SCAN+rVV10": 1.3, "HSE06-D3(BJ)": 0.8, "rev-vdW-DF2": 1.3, "RPBE": 1.8}, "spread_in_decades": 0.5}]}]}, "states": {"about": "All of these are r²SCAN+rVV10's, unless a key names another method. An atom's number is its place in the cell, and a bonded neighbour is any atom within about 1.3 times the sum of the covalent radii, which at a saddle can be a mere contact. Energies count from the surface before the step, with any arriving gas far away. An imaginary wavenumber is from DFT's curvature along a direction that the optimiser's model gave, so its size is roughly a lower limit. A slab's gap and edges are those of the whole thin slab at its k-points, surface states and underside included, so they aren't the material's own. Those points omit Γ, so they can overstate even the slab's gap, and serve only to compare states. Where a molecule has no bound empty level, its LUMO is a state of its box. The dipole is the whole cell's, and is positive where its positive end is on top. Bader's charges are from VASP's smooth valence density, in basins that critic2 found, and in tests lay up to 0.23 e from those of our DFT code (about 6% of Si's, and 10% of H's). ", "in_order": [{"state": "the surface before the step", "is": "a minimum", "bonded_neighbours_Å": {"Ga49": "Sb43 2.62, Sb59 2.63, Sb55 2.63"}, "bader_charges_e": {"Ga49": 0.32}, "gap_eV": {"r²SCAN+rVV10": 1.33, "HSE06-D3(BJ)": 1.67}, "band_edges_from_the_vacuum_eV": {"r²SCAN+rVV10": {"highest_filled": -5.12, "lowest_empty": -3.79}, "HSE06-D3(BJ)": {"highest_filled": -5.24, "lowest_empty": -3.57}}, "dipole_e_Å": 0.0}, {"state": "the arriving gas", "is": "a molecule of NF₃", "lengths_Å": {"F62–N61": 1.38}, "bonded_neighbours_Å": {"N61": "F64 1.38, F63 1.38, F62 1.38", "F62": "N61 1.38"}, "bader_charges_e": {"N61": 0.9, "F62": -0.3}, "homo_lumo_gap_eV": {"r²SCAN+rVV10": 8.01, "HSE06-D3(BJ)": 9.67}}, {"state": "the path's start", "is": "a minimum", "energy_eV": -0.19, "lengths_Å": {"F62–N61": 1.41, "Ga49–F62": 2.89}, "bonded_neighbours_Å": {"Ga49": "Sb43 2.62, Sb55 2.63, Sb59 2.63", "N61": "F64 1.37, F63 1.38, F62 1.41", "F62": "N61 1.41"}, "bader_charges_e": {"Ga49": 0.35, "N61": 0.89, "F62": -0.34, "sum over the atoms from the gas": -0.05}, "gap_eV": {"r²SCAN+rVV10": 1.33, "HSE06-D3(BJ)": 1.66}, "dipole_e_Å": 0.04}, {"state": "the saddle", "is": "a saddle", "energy_eV": -0.12, "lengths_Å": {"F62–N61": 1.58, "Ga49–F62": 2.3}, "imaginary_wavenumber_per_cm": 312, "bonded_neighbours_Å": {"Ga49": "F62 2.30, Sb43 2.63, Sb55 2.64, Sb59 2.64", "N61": "F64 1.35, F63 1.36, F62 1.58", "F62": "N61 1.58, Ga49 2.30"}, "bader_charges_e": {"Ga49": 0.45, "N61": 0.84, "F62": -0.41, "sum over the atoms from the gas": -0.15}, "gap_eV": {"r²SCAN+rVV10": 0.91, "HSE06-D3(BJ)": 1.44}, "dipole_e_Å": 0.09}, {"state": "the path's end", "is": "a minimum", "energy_eV": -2.13, "lengths_Å": {"F62–N61": 3.13, "Ga49–F62": 1.8}, "bonded_neighbours_Å": {"Ga49": "F62 1.80, Sb55 2.67, Sb43 2.67, Sb59 2.68", "N61": "F64 1.40, F63 1.44, Sb60 2.21", "F62": "Ga49 1.80"}, "bader_charges_e": {"Ga49": 0.8, "N61": 0.22, "F62": -0.75, "sum over the atoms from the gas": -1.26}, "gap_eV": {"r²SCAN+rVV10": 1.23, "HSE06-D3(BJ)": 1.57}, "dipole_e_Å": -0.36, "other_bonds_since_the_reactants": "Sb60–N61 formed"}]}, "structures": {"about": "Positions in Å of the reacting groups and the atoms that hold them, with the vacuum along +z. The minima and saddles are r²SCAN+rVV10's. The slab is periodic in its plane, so two bonded atoms may be printed a cell apart.", "the path's start": "Sb43 4.32 1.48 12.75; Ga49 4.33 3.50 14.43; Sb55 6.49 4.81 15.17; Sb59 2.17 4.78 15.19; Sb60 2.13 -1.37 15.18; N61 4.10 0.98 17.28; F62 4.85 2.12 16.91; F63 2.95 1.57 17.76; F64 4.72 0.60 18.44", "the saddle": "Sb43 4.32 1.50 12.76; Ga49 4.34 3.46 14.52; Sb55 6.50 4.82 15.18; Sb59 2.16 4.80 15.19; Sb60 2.13 -1.40 15.17; N61 3.76 1.04 16.77; F62 4.69 2.27 16.46; F63 2.70 1.70 17.30; F64 4.38 0.55 17.87", "the path's end": "Sb43 4.33 1.56 12.79; Ga49 4.37 3.19 14.91; Sb55 6.47 4.80 15.21; Sb59 2.21 4.74 15.27; Sb60 2.15 -1.69 14.67; N61 2.10 0.01 16.08; F62 4.53 1.98 16.23; F63 0.69 0.31 16.14; F64 2.34 -0.51 17.36"}, "run_times": ["search for the step's paths with the learned potential PET-MAD and D3(BJ) (64 atoms): 779 s on 16 vCPUs (AMD EPYC).", "starts for a second search with the learned potential PET-MAD and D3(BJ) (64 atoms): 259 s on 8 vCPUs (AMD EPYC).", "searches for saddles and their ends with a learned potential, and not DFT (64 atoms): 50 s on one shared H100.", "r²SCAN+rVV10 relaxation in VASP, with the learned potential PET-MAD choosing the steps, 8 runs (60 to 64 atoms): 753 to 2,683 s each on 32 vCPUs (AMD EPYC, Intel Xeon).", "r²SCAN+rVV10 single point in VASP, after a rough start in RPBE, 11 runs (60 to 64 atoms): 1,149 to 4,179 s each on 32 vCPUs (AMD EPYC, Intel Xeon).", "r²SCAN+rVV10 relaxation of a molecule in VASP, with the learned potential PET-MAD choosing the steps (4 atoms): 192 s on 8 vCPUs (AMD EPYC).", "r²SCAN+rVV10 single point of a molecule in VASP, after a rough start in RPBE (4 atoms): 182 s on 8 vCPUs (AMD EPYC).", "r²SCAN+rVV10 search for saddles and their ends in VASP, with the learned potential PET-MAD choosing the steps (64 atoms): 36,477 s on 32 vCPUs (AMD EPYC).", "rev-vdW-DF2 single point in VASP, after a rough start in RPBE, 5 runs (60 to 64 atoms): 802 to 1,861 s each on 32 vCPUs (AMD EPYC).", "RPBE single point in VASP, after a rough start in RPBE, 5 runs (60 to 64 atoms): 577 to 900 s each on 32 vCPUs (AMD EPYC, Intel Xeon).", "HSE06-D3(BJ) single point in VASP, after a rough start in RPBE, 5 runs (60 to 64 atoms): 2,830 to 22,041 s each on 32 vCPUs (AMD EPYC, Intel Xeon).", "rev-vdW-DF2 single point of a molecule in VASP, after a rough start in RPBE (4 atoms): 37 s on 8 vCPUs (AMD EPYC).", "RPBE single point of a molecule in VASP, after a rough start in RPBE (4 atoms): 19 s on 8 vCPUs (AMD EPYC).", "HSE06-D3(BJ) single point of a molecule in VASP, after a rough start in RPBE (4 atoms): 32 s on 8 vCPUs (AMD EPYC).", "r²SCAN+rVV10 force constants by finite differences in VASP, 4 runs (60 to 64 atoms): 3,605 to 10,133 s each on 32 vCPUs (AMD EPYC, Intel Xeon).", "r²SCAN+rVV10 force constants by finite differences in VASP (4 atoms): 621 s on 8 vCPUs (AMD EPYC)."]}